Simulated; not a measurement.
{"formula": "NiMoO4·H2O", "space_group": "C2/c", "property": "refractive index and optical absorption", "method": {"name": "r²SCAN+U by independent particles, moved to HSE06's gap, without excitons, local fields, phonons or spin–orbit coupling", "program": "dft", "known_error": "We have no test on magnets, and in our tests on 54 other crystals with direct gaps over 1.2 eV, it missed the refractive index measured below the gap by 3% on average."}, "notes": ["In a magnet one shift for all transitions is crude, and those within an ion's own shell, which colour many such crystals, are missing.", "The onsets share the error of HSE06's gap. In our tests on 44 magnetic insulators of 3d metals, HSE06 missed the measured gap, mostly an edge of absorption, by 0.7 eV on average, and was usually too wide.", "Coordinates of k are in the reciprocal axes of the conventional cell.", "The remaining notes are on the crystal's structure and ground state.", "In our tests on oxides of divalent Mn or Ni, the gap in r²SCAN with a U was mostly too narrow, by up to 1.8 eV.", "r²SCAN+U can choose the wrong magnetic order, or give one to a crystal that really has none."], "values": {"refractive_index_at_long_wavelengths": 1.92, "electronic_permittivity": 3.7, "refractive_index_at_589_nm": 1.97, "refractive_index_at_589_nm_by_polarisation": {"at 4° from c": 1.92, "along b": 1.95, "nearly perpendicular to the bc plane": 2.04}, "birefringence_at_long_wavelengths": 0.108, "birefringence_at_589_nm": 0.117, "abbe_number": 27, "onset_of_direct_absorption_at_1_per_μm_eV": 4.43, "onset_above_band_gap_eV": 0.08, "onset_of_direct_absorption_at_10_per_μm_eV": 4.92, "direct_absorption_at_589_nm_per_μm": 0, "efficiency_of_an_ideal_solar_cell_0.5_μm_thick_by_direct_absorption_percent": 0.0}, "structure": {"cell": {"a": 7.071, "b": 8.534, "c": 7.778, "beta": 117.77}, "sites": [["Ni", "4a", 0, 0, 0], ["Mo", "4e", 0, 0.3193, 0.25], ["O", "4e", 0, 0.8806, 0.25], ["O", "8f", 0.1244, 0.2041, 0.1412], ["O", "8f", 0.202, 0.435, 0.4292], ["H", "8f", 0.1249, 0.1898, 0.8062]], "relaxed_in": "r²SCAN+U (U = 2.4 eV on Ni and 2.7 eV on Mo)", "starting_structure": "a calculated one from the Open Quantum Materials Database"}, "ground_state": {"method": "r²SCAN+U", "program": "dft", "energy_above_hull_meV_per_atom": 7, "magnetic_order": "antiferromagnetic"}, "notes_on_the_results": {"notes": ["Every transition is moved up by 0.94 eV, which makes the least direct gap 4.34 eV, as in HSE06. That is also its band gap.", "The transition across r²SCAN+U's least direct gap, at the zone-boundary point k = (0.5, 0.5, 0), is forbidden or nearly so: its Kane energy 2|p|²/m is under 0.01 eV. The first transition at that point whose mean Kane energy is 1 eV or more lies 1.83 eV higher.", "Some polarisation reaches 1 per μm at 4.40 eV, and at 4.63 eV all of them do, a spread of 0.23 eV. The first polarisation lies along b and the last nearly perpendicular to the bc plane, 90° apart.", "Up to 11 eV, the mean ε₂, smoothed by 0.1 eV, has peaks of 4.7 at 5.9 eV and 5.2 at 8.3 eV."]}, "run_times": {"this_property": ["HSE06 single point with band energies (18 atoms, 30 k-points, bands at 5 k-points, spin-polarised): 26 s on 16 vCPUs (AMD EPYC).", "r²SCAN+U single point with independent-particle optics (18 atoms, 175 k-points, 132 bands, k·p interpolation between the k-points, spin-polarised): 2.5 min on 16 vCPUs (Intel Xeon).", "r²SCAN+U single point with independent-particle optics (18 atoms, 175 k-points, 1 k-point for the optics, 47 empty bands, spin-polarised): 78 s on 16 vCPUs (AMD EPYC).", "Together these used 67 vCPU-minutes."]}}